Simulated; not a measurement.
{"formula": "CuCdAlTe3", "space_group": "Cm", "property": "point defect", "of": {"defect": "Li on Cd's site"}, "method": {"name": "r²SCAN+rVV10 supercell at one k-point, searched from several starting structures in PBEsol, corrected for its size, and set against HSE06's band edges", "program": "VASP 6.6.1, with our DFT code for the band edges and the permittivity, and pydefect 0.10.1 for the correction", "known_error": "Twenty-four acceptors' levels were 0.26 eV from measured ones on average, and mostly too deep; formation energies were 0.5 eV off for Schottky and Frenkel pairs, nearly all in halides, and a like calculation of neutral oxygen vacancies was 0.8 eV off."}, "notes": ["Charges from +1 to −1 were calculated, in a supercell of 48 atoms whose images lie 10.7 Å apart. There, at one mean-value k-point, away from Γ, VASP relaxed eight defect structures with PBEsol, and then, with r²SCAN+rVV10, the best at each charge that the defect held. A relaxation stops, often at its first step in the second functional, once it is predicted to gain under 4 meV more in the first or 8 meV in the second, and that gain is counted. One that runs out of steps may have up to 50 meV left. The size correction (after Kumagai and Oba) uses a static permittivity of 10.5 to 10.7 by axis.", "The remaining notes are on the crystal's structure and ground state.", "r²SCAN+rVV10 puts Cu's and Ag's filled d levels too high, so such a compound's gap is typically 0.6 to 1.1 eV too narrow, and can close."], "caution": "Some of these results are doubtful; see the notes after them.", "structure": {"cell": {"a": 14.451, "b": 4.342, "c": 6.21, "beta": 115.33}, "sites": [["Cu", "2a", 0, 0, 0], ["Cd", "2a", 0.3326, 0, 0.3168], ["Al", "2a", 0.6598, 0, 0.6341], ["Te", "2a", 0.1513, 0, 0.8802], ["Te", "2a", 0.5046, 0, 0.2199], ["Te", "2a", 0.8347, 0, 0.606]], "relaxed_in": "r²SCAN+rVV10", "starting_structure": "a calculated one, made by putting other elements into a structure from the Materials Project or the Crystallography Open Database and relaxing it with the learned potential PET-OMat"}, "values": {"host_band_gap_eV": 1.51, "stable_charges": [0, -1], "transition_levels": [{"charges": "0/-1", "above_valence_band_eV": 0.15, "below_conduction_band_eV": 1.36}], "formation_energy_with_fermi_level_at_valence_band_top_eV": {"0": 0.42, "-1": 0.57}, "formation_energy_with_fermi_level_in_mid_gap_eV": -0.19, "growth_for_these_energies": {"favours_the_defect": "most", "chemical_potentials_from_elements_at_0_K_eV": {"Li": -1.85, "Cd": -1.03}, "in_equilibrium_with": ["the phases into which the crystal would decompose, in its place", "solid CdTe from the Materials Project", "solid CuAlTe₂ from the Materials Project", "solid CuTe from the Materials Project", "solid LiAlTe₂ from the Materials Project"]}, "unpaired_electrons": {"0": 1, "-1": 0}}, "ground_state": {"method": "r²SCAN+rVV10", "program": "our DFT code", "energy_above_hull_meV_per_atom": 16, "magnetic_order": "none"}, "repeats": [{"of": "the study of a defect", "report": ["With r²SCAN+rVV10, our DFT code recomputed the charge states that are stable or nearly so, on VASP's structures, with its own PAW files and elemental energies. The conditions of growth, the permittivity and HSE06's shift of the band edges weren't recomputed. Our DFT code's orbitals weren't examined, so VASP's runs decide which states count, and which of them move with a band edge. VASP's values are in brackets. Counting from the valence-band top, it has (0/−1) at 0.15 eV (0.15 eV). The defect's formation energy in mid-gap is −0.18 eV (−0.19 eV).", "VASP finds no donor level, and the states that our DFT code repeated give none."], "run_times": {"this_calculation": ["Our DFT code, r²SCAN+rVV10 single point, 3 runs (48 atoms, 1 k-point): from 32 s (charged cell) to 75 s (spin-polarised) on 4 vCPUs (AMD EPYC), summing to 2.4 min.", "pydefect, finite-size charge corrections: 3 s on 4 vCPUs (Intel Xeon).", "Our DFT code, r²SCAN+rVV10 single point with band energies, 2 runs (6 atoms, 135 k-points): 15 s (bands at 4 k-points) and 19 s (bands at 26 k-points) on 4 vCPUs (AMD EPYC).", "Together these used 12 vCPU-minutes."]}}], "notes_on_the_results": {"notes": ["Aligned by the mean electrostatic potential, HSE06's valence-band top lies 0.43 eV below r²SCAN+rVV10's, and its conduction-band bottom 0.10 eV above r²SCAN+rVV10's, whose gap is 0.98 eV with the supercell's settings. These values leave out spin–orbit coupling, which narrows the ground state's gap by 0.10 eV. Unless it is said below, a deep level stays put while those edges move, so its depth changes by that edge's shift.", "At a charge of −1, it has 4 Te at 2.70 to 2.76 Å, where Cd had 4 Te at 2.80 to 2.85 Å. At a charge of 0, with one unpaired electron, it has 4 Te at 2.71 to 2.75 Å, where Cd had 4 Te at 2.80 to 2.85 Å.", "These energies put the crystal 16 meV per atom above its competing phases of other formulas, which is within the functional's error, so it is taken as level with them, which narrows the chemical potentials' range or fixes them.", "With the Fermi level at the valence-band top, the formation energy is 1.42 eV at a charge of +1. By these runs that charge is never stable, and in a larger cell the defect may not keep it.", "With the Fermi level less than 0.95 eV below the conduction-band bottom its energy is below zero, so it would form until it had pushed the Fermi level back.", "The level (0/−1) lies inside r²SCAN's own valence band, and would leave the gap if it moved with that edge to HSE06's. The depth of the level (0/−1) is nearly all the valence-band top's move to HSE06's and the size correction, so it may in truth be shallow. Only the nearest neighbours are listed, so longer bonds may be left out."]}, "run_times": {"this_property": ["Our DFT code, r²SCAN single point, 2 runs (6 atoms): 11 s (48 k-points) and 22 s (243 k-points) on 4 vCPUs (AMD EPYC).", "Our DFT code, r²SCAN single point with band energies, 3 runs (6 atoms): from 10 s (48 k-points, bands at 5 k-points) to 23 s (48 k-points, bands at 110 k-points) on 4 vCPUs (AMD EPYC), summing to 46 s.", "Our DFT code, HSE06 single point with band energies (6 atoms, 72 k-points, bands at 1 k-point): 59 s on 16 vCPUs (AMD EPYC).", "Our DFT code, r²SCAN DFPT Γ-point phonons, permittivity and Born charges with their ground state (6 atoms, 135 k-points, further k-points of its own for the field's response): 52 s on 16 vCPUs (AMD EPYC).", "pydefect, finite-size charge corrections, 13 runs: 2 to 3 s each on 4 vCPUs, summing to 27 s.", "Its runs, timed or not, include those on the perfect crystal, and any on an element, but not those behind its hull of competing phases."]}}